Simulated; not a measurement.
{"formula": "Ca2FePt2", "space_group": "Immm", "property": "magnetocrystalline anisotropy and orbital moments", "method": {"name": "r²SCAN with spin–orbit coupling, in the projected form, by second variation, summed by tetrahedra", "program": "dft", "known_error": "On 20 ferromagnetic metals in our tests, given their measured structures and orders, it had the measured easy direction for 16 and the anisotropy constant within a factor of two for 10, but another order can reverse its sign. r²SCAN has no unique form for spins that can tilt. On 60 random magnets with small cells, in the DFT code but with smearing, older PAW data and coarser k-meshes, the spin–orbit part in its multicollinear form, which we trust less, differed from the projected form's by a median of 21%, and had the other sign for 6. In the projected form, second variation came within 10% of self-consistent runs for 56 of the 58 of those that had both."}, "notes": ["With so heavy an element, second variation can be a third off a self-consistent result.", "The anisotropy is for 0 K, and includes the dipolar energy. We haven't tested the orbital moments against measurements.", "The remaining notes are on the crystal's structure and ground state.", "r²SCAN puts the magnetic metals Cr, Fe and Co too low in energy beside many of their compounds, so one that has been made can seem unstable, most of all where that element is among its competing phases.", "r²SCAN can give a metal moments that are too large, or that the real one lacks, and can choose the wrong order."], "values": {"anisotropy_constant_MJ_per_m3": 8.12, "anisotropy_energy_meV_per_magnetic_atom": 5.3, "easy_axis": "c", "hard_axis": "b", "direction_is_clear_of_the_k_point_error": true, "orbital_moments_μB": {"spins along c": {"Fe": 0.017, "Pt": 0.061}, "spins along a": {"Fe": 0.047, "Pt": 0.04}}}, "structure": {"cell": {"a": 4.182, "b": 5.616, "c": 8.867}, "sites": [["Ca", "4i", 0, 0, 0.2982], ["Fe", "2b", 0, 0.5, 0.5], ["Pt", "4g", 0, 0.2613, 0]], "relaxed_in": "r²SCAN", "starting_structure": "a calculated one from the Alexandria database"}, "ground_state": {"method": "r²SCAN", "program": "dft", "energy_above_hull_meV_per_atom": 49, "magnetic_order": "antiferromagnetic"}, "notes_on_the_results": {"notes": ["In the calculated order, spins are parallel out to 5.62 Å, and opposed in all of the Fe–Fe pairs at 5.65 Å and in none at 7.00 Å. The real crystal's pattern can be another.", "Spin–orbit coupling is added to the collinear state by second variation. In r²SCAN the spin moments within atomic spheres are Fe ±3.14, Pt ±0.19 μB.", "The easiest direction is c. Spins along a cost 5.27 meV per magnetic atom more, and along b, the hardest, 9.28. The barrier between the first two is K = 8.12 MJ/m³, to within about 0.22 from the k-points and how they are summed.", "In meV per magnetic atom, the energy along a less that along c is made of +5.23 from spin–orbit coupling in second variation with smearing, +0.09 from removing the smearing and −0.05 from the dipolar fields between the atoms (without a sample's shape). Half the change in each element's spin–orbit energy is Ca −0.01, Fe −0.08, Pt +5.07. That splits what two elements cause together equally between them, and would add up to the first part if second order were exact.", "Orbital moments are means over a site's atoms, projected on orthogonalised (Löwdin) atomic orbitals, in second variation, and positive where parallel to the atom's spin.", "The dipolar part is summed over the spin density of the run without spin–orbit coupling. It leaves out each atom's field on itself, taking an atom to be all the points that lie nearest to it.", "In its projected form, r²SCAN sees the spin density only along the direction that is being tested, so a tilt of the spins away from that direction has no exchange field.", "The finest k-mesh has 1,728 points. The directions' energies are summed on it by tetrahedra, which have no smearing but converge more slowly with the k-mesh. The density, the spin and orbital moments and the elements' shares have a Gaussian smearing of 0.1 eV. The PAW data and the cutoff, of 627 eV, are the defaults of the DFT code."]}, "run_times": {"this_property": ["r²SCAN single point (10 atoms, 216 k-points, spin-polarised): 33 s on 4 vCPUs (Intel Xeon).", "NumPy and SciPy, dipolar sum over the spin density: 7 s on 4 vCPUs (Intel Xeon).", "r²SCAN single point with force-theorem magnetic anisotropy, continued from the converged state (10 atoms, 216 k-points, 1,728-point k-mesh for the non-self-consistent bands, spin-polarised): 7.9 min on 4 vCPUs (Intel Xeon).", "Together these used 34 vCPU-minutes."]}}